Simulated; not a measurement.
{"formula": "BaBiO3", "space_group": "P2_1/c", "property": "point defect", "of": {"defect": "O vacancy", "site": ["O", "4e", 0.2127, 0.7295, 0.4616]}, "method": {"name": "HSE06 supercell at one k-point, with the atoms held where r²SCAN left them after a search in PBEsol, and corrected for its size", "program": "VASP 6.6.1, with our DFT code for the band gap and the permittivities, and pydefect 0.10.1 for the correction", "known_error": "Seven anion vacancies' levels were 0.5 eV from measured ones on average."}, "caution": "Some of these results are doubtful; see the notes after them.", "values": {"host_band_gap_eV": 0.7, "stable_charges": [2, 0], "further_charges_may_be_stable": true, "transition_levels": [{"charges": "+2/0", "above_valence_band_eV": 0.29, "below_conduction_band_eV": 0.41}]}, "structure": {"cell": {"a": 6.2, "b": 6.154, "c": 10.645, "beta": 125.31}, "sites": [["Ba", "4e", 0.243, 0.0103, 0.7491], ["Bi", "2a", 0, 0, 0], ["Bi", "2d", 0.5, 0, 0.5], ["O", "4e", 0.1871, 0.2455, 0.461], ["O", "4e", 0.2127, 0.7295, 0.4616], ["O", "4e", 0.3103, 0.0071, 0.2395]], "relaxed_in": "r²SCAN", "starting_structure": "a measured one from the Crystallography Open Database"}, "ground_state": {"method": "r²SCAN", "program": "our DFT code", "energy_above_hull_meV_per_atom": 0, "magnetic_order": "none"}, "notes_on_the_results": {"notes": ["Charges from +2 to −2 were calculated, in a supercell of 80 atoms whose images lie 12.3 Å apart. There, at one mean-value k-point, away from Γ, VASP relaxed 16 defect structures with PBEsol, and then, with r²SCAN, the best at each charge that the defect held. A relaxation stops, often at its first step in the second functional, once it is predicted to gain under 4 meV more in the first or 8 meV in the second, and that gain is counted. One that runs out of steps may have up to 50 meV left. The size correction (after Kumagai and Oba) uses a static permittivity of 31 to 39 by axis. Of three sites it is on the one that is lowest at a charge of 0, by 0.00 and 0.13 eV in PBEsol. Its other charges were started only there, and on another site its levels may differ.", "VASP then ran HSE06 on three of the defect's structures and on the perfect cell, with the atoms held. Those are the states that were stable in r²SCAN or might become so, and the hybrid hasn't tested any other charge. The valence-band top is the perfect cell's highest level, moved by r²SCAN's step from its k-point to the true top, and the gap of 0.7 eV is HSE06's by our DFT code. These values leave out spin–orbit coupling, which narrows the ground state's gap by 0.08 eV.", "As the Fermi level rises through the gap, the defect's charge seems to go from +2 to 0. (+2/0) lies 0.29 eV above the valence-band top and 0.41 eV below the conduction-band bottom. It takes more than one electron at once (negative U), and there the charge +1 lies at most 0.29 eV higher (as 0 with a free hole). No negative state was found to be stable in the gap (though the crossing (0/−2) lies only 0.36 eV inside the conduction band).", "Counting from the valence-band top, the study from r²SCAN's energies, in the same gap, has (+2/0) at 0.47 eV.", "At a charge of 0, its 2 nearest Bi (at first 2.13 to 2.30 Å away) move about 0.1 Å inwards. At a charge of +2, its 2 nearest Bi (at first 2.13 to 2.30 Å away) move about 0.1 Å inwards.", "That near the valence-band top, and at so high a charge, (+2/0) may not lie in the gap at all, given the error of the correction for the cell's size.", "The study in r²SCAN has these doubts, which the hybrid hasn't tested. A separate search, for the crystal's doping limits, found this defect lower, with a formation energy at the valence-band top of −0.58 eV at a charge of +4, though perhaps on another site. So a stable charge or a level may be missing or wrong here.", "The remaining notes are on the crystal's structure and ground state.", "In r²SCAN, a gap as narrow as this crystal's is often half the real one, or less."]}, "run_times": {"this_property": ["Our DFT code, r²SCAN single point (20 atoms, 36 k-points): 12 s on 4 vCPUs (AMD EPYC).", "Our DFT code, r²SCAN single point (20 atoms, 108 k-points): 12 s on 16 vCPUs (AMD EPYC).", "Our DFT code, HSE06 single point with band energies (20 atoms, 48 k-points, bands at 7 k-points): 5.0 min on 16 vCPUs (AMD EPYC).", "Our DFT code, r²SCAN single point with band energies (20 atoms, 75 k-points, bands at 4 k-points): 9 s on 16 vCPUs (AMD EPYC).", "Our DFT code, r²SCAN DFPT Γ-point phonons, permittivity and Born charges with their ground state (20 atoms, 72 k-points, 384-point k-mesh for the density and further k-points of its own for the field's response): 4.7 min on 16 vCPUs (AMD EPYC).", "pydefect, finite-size charge corrections, 15 runs: 2 to 3 s each on 4 vCPUs, summing to 31 s.", "Its runs, timed or not, include those on the perfect crystal, and the semilocal search for the defect's structures."]}}